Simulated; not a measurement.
{"formula": "C12H20N14Ni", "space_group": "P-1", "property": "electric field gradients and quadrupole couplings", "method": {"name": "r²SCAN+rVV10", "program": "our DFT code", "known_error": "In our tests on 74 crystals, none a known magnet or with a U, 83 quadrupole couplings lay typically 10% from the measured ones, but small ones can be far off, and in four salts with nearly degenerate d orbitals Fe's Mössbauer splittings were mostly 1.6 to 3 times too large."}, "notes": ["The gradients are for atoms at rest. Vzz is the tensor's principal value of largest size. A coupling is the size of eQVzz/h, for the isotope's tabulated quadrupole moment Q (Stone, IAEA, INDC(NDS)-0833, 2021). A site's number counts its element's sites in the structure's order.", "The gradient at Ni is less sure than the known error says. In our repeats of gradients over 0.3 × 10²¹ V/m² that passed our other checks, our DFT code's and VASP's sizes differed by over a quarter at 17 of 48 sites of Ni and 12 of 44 of Ir, against 4% of all others.", "The gradients are those of the magnetic state, whose order, uneven filling of the orbitals or slight distortion can give a site a gradient or an asymmetry that the structure's symmetry forbids. Where it makes a site's atoms differ, the largest is given. An NQR line leaves out the hyperfine field of that order, which would split it.", "Our tests had no ²H, and no ¹⁴N in a molecule. Where water or a CH₃, NH₃ or NH₄ group turns, a measured coupling is an average, and can be far smaller.", "The remaining notes are on the crystal's structure and ground state.", "r²SCAN makes azides too stable beside N₂. So an azide can seem stable though the real one would release energy by giving off N₂.", "Without a U, the gap in r²SCAN+rVV10 of a compound with moments on an open d shell can be several times too narrow.", "r²SCAN+rVV10 can choose the wrong magnetic order, or give one to a crystal that really has none."], "caution": "The crystal's structure or ground state is in some doubt; see the notes after the results.", "structure": {"cell": {"a": 7.137, "b": 7.692, "c": 8.059, "alpha": 97, "beta": 102.28, "gamma": 111.88}, "sites": [["Ni", "1a", 0, 0, 0], ["C", "2i", 0.0818, 0.6204, 0.851], ["C", "2i", 0.2731, 0.5715, 0.918], ["C", "2i", 0.3058, 0.8483, 0.0827], ["C", "2i", 0.3721, 0.2907, 0.3499], ["C", "2i", 0.3879, 0.0305, 0.2106], ["C", "2i", 0.4203, 0.7207, 0.5541], ["N", "2i", 0.0218, 0.7907, 0.4128], ["N", "2i", 0.0647, 0.1552, 0.694], ["N", "2i", 0.1195, 0.7934, 0.9773], ["N", "2i", 0.1533, 0.1009, 0.8047], ["N", "2i", 0.2754, 0.1299, 0.197], ["N", "2i", 0.4054, 0.7317, 0.0683], ["N", "2i", 0.4384, 0.9009, 0.6546], ["H", "2i", 0.0664, 0.4974, 0.1562], ["H", "2i", 0.069, 0.6519, 0.7212], ["H", "2i", 0.2275, 0.4348, 0.9586], ["H", "2i", 0.263, 0.2731, 0.4302], ["H", "2i", 0.2783, 0.6001, 0.5559], ["H", "2i", 0.3583, 0.5655, 0.8217], ["H", "2i", 0.3164, 0.9405, 0.6425], ["H", "2i", 0.3987, 0.4264, 0.309], ["H", "2i", 0.4105, 0.7291, 0.4185], ["H", "2i", 0.4325, 0.2177, 0.8896]], "relaxed_in": "r²SCAN+rVV10", "starting_structure": "a measured one from the Crystallography Open Database"}, "values": {"sites": {"Ni": {"Vzz_1e21_V_per_m2": 4.88, "asymmetry": 0.29, "isotope": "61Ni", "quadrupole_coupling_size_MHz": 19.1, "highest_NQR_line_MHz": 9.69}, "C1": {"Vzz_1e21_V_per_m2": 2.57, "asymmetry": 0.46}, "C2": {"Vzz_1e21_V_per_m2": 3.1, "asymmetry": 0.35}, "C3": {"Vzz_1e21_V_per_m2": 2.37, "asymmetry": 0.61}, "C4": {"Vzz_1e21_V_per_m2": 2.42, "asymmetry": 0.45}, "C5": {"Vzz_1e21_V_per_m2": 2.39, "asymmetry": 0.68}, "C6": {"Vzz_1e21_V_per_m2": 3.11, "asymmetry": 0.33}, "N1": {"Vzz_1e21_V_per_m2": -2.44, "asymmetry": 0.8, "Vzz_axis": "at 88° to its shortest bond (to N)", "isotope": "14N", "quadrupole_coupling_size_MHz": 1.21, "highest_NQR_line_MHz": 1.15}, "N2": {"Vzz_1e21_V_per_m2": -1.15, "asymmetry": 0.28, "Vzz_axis": "towards a neighbouring N", "isotope": "14N", "quadrupole_coupling_size_MHz": 0.57, "highest_NQR_line_MHz": 0.467}, "N3": {"Vzz_1e21_V_per_m2": 4.89, "asymmetry": 0.67, "Vzz_axis": "at 43° to its shortest bond (to C)", "isotope": "14N", "quadrupole_coupling_size_MHz": 2.42, "highest_NQR_line_MHz": 2.22}, "N4": {"Vzz_1e21_V_per_m2": 5.66, "asymmetry": 0.21, "Vzz_axis": "towards a neighbouring N", "isotope": "14N", "quadrupole_coupling_size_MHz": 2.8, "highest_NQR_line_MHz": 2.24}, "N5": {"Vzz_1e21_V_per_m2": 5.13, "asymmetry": 0.52, "Vzz_axis": "at 44° to its shortest bond (to C)", "isotope": "14N", "quadrupole_coupling_size_MHz": 2.53, "highest_NQR_line_MHz": 2.23}, "N6": {"Vzz_1e21_V_per_m2": -7.98, "asymmetry": 0.42, "Vzz_axis": "at 80° to the line to its nearest atom, an H", "isotope": "14N", "quadrupole_coupling_size_MHz": 3.95, "highest_NQR_line_MHz": 3.38}, "N7": {"Vzz_1e21_V_per_m2": -8.94, "asymmetry": 0.25, "Vzz_axis": "at 85° to the line to its nearest atom, an H", "isotope": "14N", "quadrupole_coupling_size_MHz": 4.42, "highest_NQR_line_MHz": 3.59}, "H1": {"Vzz_1e21_V_per_m2": 2.76, "asymmetry": 0.03, "isotope": "2H", "quadrupole_coupling_size_MHz": 0.191, "highest_NQR_line_MHz": 0.144}, "H2": {"Vzz_1e21_V_per_m2": 2.65, "asymmetry": 0.03, "isotope": "2H", "quadrupole_coupling_size_MHz": 0.183, "highest_NQR_line_MHz": 0.139}, "H3": {"Vzz_1e21_V_per_m2": 2.64, "asymmetry": 0.05, "isotope": "2H", "quadrupole_coupling_size_MHz": 0.182, "highest_NQR_line_MHz": 0.139}, "H4": {"Vzz_1e21_V_per_m2": 2.6, "asymmetry": 0.03, "isotope": "2H", "quadrupole_coupling_size_MHz": 0.18, "highest_NQR_line_MHz": 0.136}, "H5": {"Vzz_1e21_V_per_m2": 2.65, "asymmetry": 0.05, "isotope": "2H", "quadrupole_coupling_size_MHz": 0.183, "highest_NQR_line_MHz": 0.14}, "H6": {"Vzz_1e21_V_per_m2": 2.79, "asymmetry": 0.04, "isotope": "2H", "quadrupole_coupling_size_MHz": 0.193, "highest_NQR_line_MHz": 0.147}, "H7": {"Vzz_1e21_V_per_m2": 3.43, "asymmetry": 0.16, "isotope": "2H", "quadrupole_coupling_size_MHz": 0.237, "highest_NQR_line_MHz": 0.187}, "H8": {"Vzz_1e21_V_per_m2": 2.71, "asymmetry": 0.03, "isotope": "2H", "quadrupole_coupling_size_MHz": 0.187, "highest_NQR_line_MHz": 0.142}, "H9": {"Vzz_1e21_V_per_m2": 2.71, "asymmetry": 0.05, "isotope": "2H", "quadrupole_coupling_size_MHz": 0.187, "highest_NQR_line_MHz": 0.143}, "H10": {"Vzz_1e21_V_per_m2": 2.63, "asymmetry": 0.21, "isotope": "2H", "quadrupole_coupling_size_MHz": 0.182, "highest_NQR_line_MHz": 0.146}}}, "ground_state": {"method": "r²SCAN+rVV10", "program": "our DFT code", "energy_above_hull_meV_per_atom": 217, "magnetic_order": "ferromagnetic", "kind_of_order_is_decided_in_this_method": false}, "notes_on_the_results": {"notes": ["By Löwdin's projections, N4's p orbital along the axis of Vzz holds 1.16 electrons, and the two across it 1.39 each on average; N6's p orbital along the axis of Vzz holds 1.63 electrons, and the two across it 1.23 each on average; N7's p orbital along the axis of Vzz holds 1.64 electrons, and the two across it 1.22 each on average. These counts move charge from anions to cations, so they compare only between sites with like neighbours, and to about 0.03 electron. In our tests such counts followed large changes of a gradient, but not always those of about 10%.", "The remaining notes are on the crystal's structure and ground state.", "Its volume ends 6% smaller than in the measured structure from which it began. The calculation leaves out thermal and zero-point expansion.", "The magnetic order is undecided, since the lowest states are too close to rank with confidence. The spins lie 7.1 Å or more apart and hardly couple, so they would be paramagnetic at all but the lowest temperatures.", "The gap depends on the order: in r²SCAN+rVV10 and on the same k-points, another state, with opposed spins and no net moment, has a gap that is 0.09 eV wider."]}, "run_times": {"this_property": ["Our DFT code, r²SCAN+rVV10 single point with electric field gradients (47 atoms, 112 k-points, spin-polarised): 73 s on 16 vCPUs (Intel Xeon).", "Our DFT code, r²SCAN+rVV10 single point (47 atoms, 112 k-points, spin-polarised): 44 s on 16 vCPUs (AMD EPYC).", "Together these used 31 vCPU-minutes."]}}